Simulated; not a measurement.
{"material": "amorphous Al₀.₆Si₀.₄O₁.₂₄N₀.₃₁ on 4H-SiC", "family": "amorphous insulators on GaN and silicon carbide", "design": {"channel": "4H-SiC", "host": "Al", "guest": "Si", "share": 0.4, "nitrogen": 0.2}, "what": "one periodic stack of amorphous Al₀.₆Si₀.₄O₁.₂₄N₀.₃₁ and 4H-SiC(0001), with two interfaces", "formula": "Al27C120H24N15O66Si138", "method": "Quenched from the melt with the learned potential PET-MAD, and partly relaxed in r²SCAN with the channel's inner planes held. The barriers use this stack's line-up, HSE06 edges for the channel, and dielectric-dependent PBE0 edges for the vibrating glass. The channel is two mirrored halves, whose backs are capped with hydrogen and face each other across a gap.", "check_against_measurements": {"summary": "Barriers for holes were compared with 18 photoemission values from three groups, mostly of simple oxides on GaN. A change of insulator within one group's values was 0.63 eV off, against 1.03 eV for predicting no change, but among the metal oxides alone it was hardly better than predicting no change. Barriers for electrons failed the same check (1.6 eV off, no better than no change), and oxynitrides, the interface's own dipole and the other properties are unchecked.", "properties": {"barrier for holes": {"bar": "missed, with an error in a change of 0.63 eV, where 0.5 was allowed and predicting no change gives 1.03", "least_change_taken_as_resolved": "0.65 eV"}}, "failed": {"barrier for electrons": "an error in a change of 1.63 eV, against a bar of 0.50 and 1.60 for predicting no change"}}, "known_limit": "Against 12 measured cases on GaN and SiC, ten of this method's conduction edges were within about 0.8 eV, as often high as low. MgO's was about 3 eV too low, and that of an oxide of Al and Ti 1.5 eV too high. So a change in the barrier for electrons between insulators was no better than predicting none.", "caveats": ["By our own rule, a cell is partly crystallised if its cations' strongest Bragg peak is over half a perfect crystal's. Glassy ones have 0.15 to 0.4 of it, and some lie between.", "The hybrid's gaps of these glasses can miss those of real films by about 2 eV either way. Silica's is 9.9 eV against a measured 8.9 (Afanas'ev and Stesmans, 2000), and MgO's barriers on GaN are 2.3 eV for holes and 0.1 for electrons, against a measured 1.2 and 2.8 (Supardan and colleagues, 2019)."], "against_photoemission": "This very pair wasn't compared. In the check's Al₂O₃ on 4H-SiC, the insulator's conduction edge over the channel's valence edge is 0.82 eV below one group's measured value, and the barrier for holes is 0.71 eV above one group's measured value. Nitrogen moves the valence edge, and this design may miss by another amount.", "quench_ps": 13.8, "partly_crystallised": false, "strongest_bragg_peak_of_the_cations": 0.234, "barriers_ev": {"electrons": 2.609, "holes": 0.926}, "r2scan_gap_at_one_k_point_ev": 1.664, "largest_force_left_ev_angstrom": 0.095, "structure_from_learned_potential": {"lattice_angstrom": [[9.228, 5.328, 0.0], [-9.228, 5.328, 0.0], [0.0, 0.0, 45.39]], "sites_fractional": [["Si", 0.9973, 0.5044, 0.6037], ["Si", 0.1686, 0.8385, 0.6017], ["Si", 0.9968, 0.0057, 0.6042], ["Si", 0.1609, 0.3337, 0.6035], ["Si", 0.3296, 0.6657, 0.6049], ["Si", 0.3306, 0.1686, 0.6024], ["Si", 0.4968, 0.4962, 0.6041], ["Si", 0.6667, 0.8359, 0.6042], ["Si", 0.4984, 0.0054, 0.6028], ["Si", 0.6635, 0.334, 0.6037], ["Si", 0.8328, 0.673, 0.6048], ["Si", 0.8286, 0.1689, 0.6047], ["C", 0.1652, 0.6684, 0.5897], ["C", 0.3336, 0.0036, 0.5882], ["C", 0.1632, 0.169, 0.5896], ["C", 0.3319, 0.5, 0.5907], ["C", 0.4979, 0.8349, 0.5919], ["C", 0.4987, 0.3344, 0.5892], ["C", 0.6633, 0.6664, 0.5908], ["C", 0.8301, 0.0027, 0.5895], ["C", 0.6651, 0.1689, 0.5897], ["C", 0.8312, 0.5045, 0.591], ["C", 0.9989, 0.8377, 0.5905], ["C", 0.9963, 0.3368, 0.5902], ["Si", 0.1664, 0.6666, 0.5481], ["Si", 0.3337, 0.0009, 0.5474], ["Si", 0.1656, 0.1669, 0.5481], ["Si", 0.3331, 0.4996, 0.5485], ["Si", 0.4997, 0.8336, 0.5488], ["Si", 0.4998, 0.3336, 0.548], ["Si", 0.6661, 0.6663, 0.5486], ["Si", 0.8328, 0.0006, 0.5483], ["Si", 0.6666, 0.1669, 0.5481], ["Si", 0.833, 0.501, 0.5486], ["Si", 0.9994, 0.8342, 0.5484], ["Si", 0.9993, 0.3338, 0.5484], ["C", 0.1667, 0.5, 0.5345], ["C", 0.3333, 0.8333, 0.5345], ["C", 0.1667, 1.0, 0.5345], ["C", 0.3333, 0.3333, 0.5345], ["C", 0.5, 0.6667, 0.5345], ["C", 0.5, 0.1667, 0.5345], ["C", 0.6667, 0.5, 0.5345], ["C", 0.8333, 0.8333, 0.5345], ["C", 0.6667, 1.0, 0.5345], ["C", 0.8333, 0.3333, 0.5345], ["C", 0.0, 0.6667, 0.5345], ["C", 0.0, 0.1667, 0.5345], ["Si", 0.1667, 0.5, 0.4928], ["Si", 0.3333, 0.8333, 0.4928], ["Si", 0.1667, 1.0, 0.4928], ["Si", 0.3333, 0.3333, 0.4928], ["Si", 0.5, 0.6667, 0.4928], ["Si", 0.5, 0.1667, 0.4928], ["Si", 0.6667, 0.5, 0.4928], ["Si", 0.8333, 0.8333, 0.4928], ["Si", 0.6667, 1.0, 0.4928], ["Si", 0.8333, 0.3333, 0.4928], ["Si", 0.0, 0.6667, 0.4928], ["Si", 0.0, 0.1667, 0.4928], ["C", 0.1667, 0.6667, 0.4789], ["C", 0.3333, 0.0, 0.4789], ["C", 0.1667, 0.1667, 0.4789], ["C", 0.3333, 0.5, 0.4789], ["C", 0.5, 0.8333, 0.4789], ["C", 0.5, 0.3333, 0.4789], ["C", 0.6667, 0.6667, 0.4789], ["C", 0.8333, 0.0, 0.4789], ["C", 0.6667, 0.1667, 0.4789], ["C", 0.8333, 0.5, 0.4789], ["C", 0.0, 0.8333, 0.4789], ["C", 0.0, 0.3333, 0.4789], ["Si", 0.1667, 0.6667, 0.4373], ["Si", 0.3333, 0.0, 0.4373], ["Si", 0.1667, 0.1667, 0.4373], ["Si", 0.3333, 0.5, 0.4373], ["Si", 0.5, 0.8333, 0.4373], ["Si", 0.5, 0.3333, 0.4373], ["Si", 0.6667, 0.6667, 0.4373], ["Si", 0.8333, 0.0, 0.4373], ["Si", 0.6667, 0.1667, 0.4373], ["Si", 0.8333, 0.5, 0.4373], ["Si", 0.0, 0.8333, 0.4373], ["Si", 0.0, 0.3333, 0.4373], ["C", 1.0, 0.5, 0.4236], ["C", 0.1667, 0.8333, 0.4236], ["C", 0.0, 0.0, 0.4236], ["C", 0.1667, 0.3333, 0.4236], ["C", 0.3333, 0.6667, 0.4236], ["C", 0.3333, 0.1667, 0.4236], ["C", 0.5, 0.5, 0.4236], ["C", 0.6667, 0.8333, 0.4236], ["C", 0.5, 1.0, 0.4236], ["C", 0.6667, 0.3333, 0.4236], ["C", 0.8333, 0.6667, 0.4236], ["C", 0.8333, 0.1667, 0.4236], ["Si", 1.0, 0.5, 0.3819], ["Si", 0.1667, 0.8333, 0.3819], ["Si", 0.0, 0.0, 0.3819], ["Si", 0.1667, 0.3333, 0.3819], ["Si", 0.3333, 0.6667, 0.3819], ["Si", 0.3333, 0.1667, 0.3819], ["Si", 0.5, 0.5, 0.3819], ["Si", 0.6667, 0.8333, 0.3819], ["Si", 0.5, 1.0, 0.3819], ["Si", 0.6667, 0.3333, 0.3819], ["Si", 0.8333, 0.6667, 0.3819], ["Si", 0.8333, 0.1667, 0.3819], ["C", 0.1667, 0.6667, 0.368], ["C", 0.3333, 0.0, 0.368], ["C", 0.1667, 0.1667, 0.368], ["C", 0.3333, 0.5, 0.368], ["C", 0.5, 0.8333, 0.368], ["C", 0.5, 0.3333, 0.368], ["C", 0.6667, 0.6667, 0.368], ["C", 0.8333, 0.0, 0.368], ["C", 0.6667, 0.1667, 0.368], ["C", 0.8333, 0.5, 0.368], ["C", 0.0, 0.8333, 0.368], ["C", 0.0, 0.3333, 0.368], ["H", 0.1667, 0.6667, 0.3444], ["H", 0.3333, 0.0, 0.3444], ["H", 0.1667, 0.1667, 0.3444], ["H", 0.3333, 0.5, 0.3444], ["H", 0.5, 0.8333, 0.3444], ["H", 0.5, 0.3333, 0.3444], ["H", 0.6667, 0.6667, 0.3444], ["H", 0.8333, 0.0, 0.3444], ["H", 0.6667, 0.1667, 0.3444], ["H", 0.8333, 0.5, 0.3444], ["H", 0.0, 0.8333, 0.3444], ["H", 0.0, 0.3333, 0.3444], ["Si", 0.9942, 0.4986, 0.9974], ["Si", 0.1633, 0.8384, 0.001], ["Si", 0.9994, 0.0053, 0.0006], ["Si", 0.1762, 0.3482, 0.9968], ["Si", 0.3352, 0.6734, 0.0003], ["Si", 0.3347, 0.1739, 0.0027], ["Si", 0.5051, 0.5052, 0.0011], ["Si", 0.6658, 0.839, 0.9992], ["Si", 0.5005, 0.0055, 0.0032], ["Si", 0.6692, 0.3413, 0.0001], ["Si", 0.8401, 0.6766, 0.0005], ["Si", 0.8309, 0.1678, 0.9991], ["C", 0.1634, 0.6691, 0.0119], ["C", 0.3314, 0.0034, 0.0142], ["C", 0.1674, 0.1755, 0.0126], ["C", 0.3386, 0.5082, 0.0139], ["C", 0.4998, 0.8381, 0.0146], ["C", 0.5014, 0.3377, 0.015], ["C", 0.6696, 0.6728, 0.0132], ["C", 0.833, 0.0032, 0.0138], ["C", 0.6675, 0.173, 0.0142], ["C", 0.8358, 0.5061, 0.0139], ["C", 0.0024, 0.8406, 0.015], ["C", 0.0023, 0.3367, 0.0113], ["Si", 0.1652, 0.6664, 0.0549], ["Si", 0.3326, 0.0002, 0.0562], ["Si", 0.1663, 0.169, 0.0552], ["Si", 0.3341, 0.5012, 0.0554], ["Si", 0.5002, 0.8337, 0.0559], ["Si", 0.5005, 0.3342, 0.0562], ["Si", 0.6671, 0.6678, 0.0553], ["Si", 0.8332, 0.0005, 0.0554], ["Si", 0.6675, 0.1682, 0.0557], ["Si", 0.8342, 0.5009, 0.0554], ["Si", 0.0001, 0.8341, 0.0562], ["Si", 0.0007, 0.3339, 0.0543], ["C", 0.1667, 0.5, 0.0692], ["C", 0.3333, 0.8333, 0.0692], ["C", 0.1667, 1.0, 0.0692], ["C", 0.3333, 0.3333, 0.0692], ["C", 0.5, 0.6667, 0.0692], ["C", 0.5, 0.1667, 0.0692], ["C", 0.6667, 0.5, 0.0692], ["C", 0.8333, 0.8333, 0.0692], ["C", 0.6667, 1.0, 0.0692], ["C", 0.8333, 0.3333, 0.0692], ["C", 0.0, 0.6667, 0.0692], ["C", 0.0, 0.1667, 0.0692], ["Si", 0.1667, 0.5, 0.1109], ["Si", 0.3333, 0.8333, 0.1109], ["Si", 0.1667, 1.0, 0.1109], ["Si", 0.3333, 0.3333, 0.1109], ["Si", 0.5, 0.6667, 0.1109], ["Si", 0.5, 0.1667, 0.1109], ["Si", 0.6667, 0.5, 0.1109], ["Si", 0.8333, 0.8333, 0.1109], ["Si", 0.6667, 1.0, 0.1109], ["Si", 0.8333, 0.3333, 0.1109], ["Si", 0.0, 0.6667, 0.1109], ["Si", 0.0, 0.1667, 0.1109], ["C", 0.1667, 0.6667, 0.1248], ["C", 0.3333, 0.0, 0.1248], ["C", 0.1667, 0.1667, 0.1248], ["C", 0.3333, 0.5, 0.1248], ["C", 0.5, 0.8333, 0.1248], ["C", 0.5, 0.3333, 0.1248], ["C", 0.6667, 0.6667, 0.1248], ["C", 0.8333, 0.0, 0.1248], ["C", 0.6667, 0.1667, 0.1248], ["C", 0.8333, 0.5, 0.1248], ["C", 0.0, 0.8333, 0.1248], ["C", 0.0, 0.3333, 0.1248], ["Si", 0.1667, 0.6667, 0.1664], ["Si", 0.3333, 0.0, 0.1664], ["Si", 0.1667, 0.1667, 0.1664], ["Si", 0.3333, 0.5, 0.1664], ["Si", 0.5, 0.8333, 0.1664], ["Si", 0.5, 0.3333, 0.1664], ["Si", 0.6667, 0.6667, 0.1664], ["Si", 0.8333, 0.0, 0.1664], ["Si", 0.6667, 0.1667, 0.1664], ["Si", 0.8333, 0.5, 0.1664], ["Si", 0.0, 0.8333, 0.1664], ["Si", 0.0, 0.3333, 0.1664], ["C", 1.0, 0.5, 0.1802], ["C", 0.1667, 0.8333, 0.1802], ["C", 0.0, 0.0, 0.1802], ["C", 0.1667, 0.3333, 0.1802], ["C", 0.3333, 0.6667, 0.1802], ["C", 0.3333, 0.1667, 0.1802], ["C", 0.5, 0.5, 0.1802], ["C", 0.6667, 0.8333, 0.1802], ["C", 0.5, 1.0, 0.1802], ["C", 0.6667, 0.3333, 0.1802], ["C", 0.8333, 0.6667, 0.1802], ["C", 0.8333, 0.1667, 0.1802], ["Si", 1.0, 0.5, 0.2219], ["Si", 0.1667, 0.8333, 0.2219], ["Si", 0.0, 0.0, 0.2219], ["Si", 0.1667, 0.3333, 0.2219], ["Si", 0.3333, 0.6667, 0.2219], ["Si", 0.3333, 0.1667, 0.2219], ["Si", 0.5, 0.5, 0.2219], ["Si", 0.6667, 0.8333, 0.2219], ["Si", 0.5, 1.0, 0.2219], ["Si", 0.6667, 0.3333, 0.2219], ["Si", 0.8333, 0.6667, 0.2219], ["Si", 0.8333, 0.1667, 0.2219], ["C", 0.1667, 0.6667, 0.2358], ["C", 0.3333, 0.0, 0.2358], ["C", 0.1667, 0.1667, 0.2358], ["C", 0.3333, 0.5, 0.2358], ["C", 0.5, 0.8333, 0.2358], ["C", 0.5, 0.3333, 0.2358], ["C", 0.6667, 0.6667, 0.2358], ["C", 0.8333, 0.0, 0.2358], ["C", 0.6667, 0.1667, 0.2358], ["C", 0.8333, 0.5, 0.2358], ["C", 0.0, 0.8333, 0.2358], ["C", 0.0, 0.3333, 0.2358], ["H", 0.1667, 0.6667, 0.2594], ["H", 0.3333, 0.0, 0.2594], ["H", 0.1667, 0.1667, 0.2594], ["H", 0.3333, 0.5, 0.2594], ["H", 0.5, 0.8333, 0.2594], ["H", 0.5, 0.3333, 0.2594], ["H", 0.6667, 0.6667, 0.2594], ["H", 0.8333, 0.0, 0.2594], ["H", 0.6667, 0.1667, 0.2594], ["H", 0.8333, 0.5, 0.2594], ["H", 0.0, 0.8333, 0.2594], ["H", 0.0, 0.3333, 0.2594], ["Al", 0.1886, 0.9582, 0.8927], ["Al", 0.005, 0.3353, 0.8178], ["O", 0.5566, 0.6116, 0.8608], ["O", 0.135, 0.3441, 0.7468], ["O", 0.6973, 0.8332, 0.8969], ["N", 0.396, 0.8569, 0.7237], ["N", 0.6475, 0.3884, 0.7513], ["O", 0.6002, 0.6072, 0.6931], ["O", 0.6766, 0.5564, 0.9103], ["O", 0.8748, 0.5421, 0.7848], ["Al", 0.6964, 0.524, 0.9487], ["Al", 0.3572, 0.3361, 0.9467], ["O", 0.603, 0.0159, 0.9128], ["Si", 0.9824, 0.4595, 0.9256], ["O", 0.1328, 0.8306, 0.7821], ["O", 0.147, 0.893, 0.7279], ["Si", 0.7403, 0.4591, 0.8919], ["O", 0.3315, 0.6758, 0.9643], ["O", 0.6638, 0.3283, 0.6394], ["O", 0.3775, 0.7354, 0.8575], ["O", 0.657, 0.1385, 0.7615], ["Al", 0.7414, 0.5755, 0.7678], ["O", 0.8866, 0.0655, 0.8798], ["N", 0.3863, 0.5958, 0.759], ["O", 0.1456, 0.6789, 0.8263], ["O", 0.4968, 0.8651, 0.7781], ["O", 0.0118, 0.3351, 0.8565], ["Si", 0.0617, 0.5411, 0.7148], ["O", 0.9035, 0.4218, 0.7243], ["O", 0.6833, 0.8307, 0.6402], ["O", 0.3138, 0.9821, 0.6857], ["Al", 0.5268, 0.068, 0.7291], ["O", 0.1929, 0.86, 0.6374], ["O", 0.7855, 0.7001, 0.7398], ["O", 0.0942, 0.4817, 0.7908], ["N", 0.013, 0.8804, 0.9108], ["O", 0.6741, 0.364, 0.9648], ["Al", 0.8794, 0.8821, 0.8836], ["O", 0.7792, 0.4999, 0.6847], ["N", 0.8345, 0.6897, 0.644], ["Si", 0.1993, 0.4996, 0.7622], ["Si", 0.2663, 0.2717, 0.8853], ["O", 0.0797, 0.2327, 0.8051], ["O", 0.6179, 0.8117, 0.7303], ["O", 0.1539, 0.6091, 0.7449], ["O", 0.664, 0.1124, 0.862], ["Si", 0.988, 0.2452, 0.8859], ["O", 0.4168, 0.5841, 0.9186], ["O", 0.4891, 0.0271, 0.6398], ["Al", 0.3259, 0.0709, 0.8412], ["O", 0.4898, 0.4685, 0.6413], ["O", 0.488, 0.1883, 0.8593], ["N", 0.3257, 0.1602, 0.64], ["Al", 0.5405, 0.1289, 0.892], ["N", 0.1012, 0.683, 0.6917], ["O", 0.8214, 0.2954, 0.8134], ["Si", 0.1937, 0.1958, 0.7916], ["O", 0.5198, 0.4899, 0.9641], ["Si", 0.8326, 0.8515, 0.6562], ["Al", 0.0637, 0.648, 0.7917], ["Al", 0.6623, 0.2567, 0.8382], ["O", 0.9983, 0.9871, 0.9647], ["O", 0.2185, 0.1109, 0.8715], ["Al", 0.653, 0.5339, 0.6655], ["O", 0.7257, 0.4619, 0.8558], ["O", 0.3006, 0.3939, 0.8622], ["N", 0.2227, 0.3835, 0.9596], ["Al", 0.7468, 0.322, 0.7785], ["Si", 0.2904, 0.802, 0.8404], ["N", 0.1482, 0.326, 0.6423], ["Si", 0.9901, 0.848, 0.947], ["Si", 0.7039, 0.7393, 0.7151], ["O", 0.384, 0.307, 0.911], ["O", 0.6523, 0.3019, 0.9057], ["O", 0.1373, 0.081, 0.7644], ["N", 0.6252, 0.5822, 0.7982], ["N", 0.8271, 0.173, 0.6428], ["Al", 0.3164, 0.3103, 0.6583], ["Al", 0.6972, 0.62, 0.8373], ["O", 0.7999, 0.1471, 0.9642], ["Si", 0.4682, 0.7795, 0.7472], ["Al", 0.3792, 0.5714, 0.8501], ["Al", 0.4784, 0.2672, 0.7711], ["O", 0.3557, 0.0247, 0.9128], ["O", 0.2401, 0.8941, 0.8626], ["Al", 0.3425, 0.0168, 0.9504], ["O", 0.9772, 0.4813, 0.9614], ["N", 0.8544, 0.691, 0.9624], ["Al", 0.1615, 0.5081, 0.6576], ["O", 0.9912, 0.1754, 0.6914], ["O", 0.162, 0.8685, 0.9627], ["Si", 0.977, 0.1674, 0.6567], ["O", 0.9164, 0.298, 0.9116], ["O", 0.5728, 0.2408, 0.8032], ["N", 0.3882, 0.0747, 0.7595], ["O", 0.6503, 0.8503, 0.9638], ["Al", 0.648, 0.0008, 0.9486], ["O", 0.9008, 0.5329, 0.908], ["O", 0.8446, 0.7738, 0.853], ["O", 0.1231, 0.2493, 0.9026], ["Si", 0.2804, 0.5458, 0.9398], ["Al", 0.6952, 0.9926, 0.883], ["Si", 0.3265, 0.0108, 0.6519], ["Al", 0.7231, 0.3695, 0.7151], ["Al", 0.1458, 0.3023, 0.7105], ["O", 0.3124, 0.6464, 0.6403], ["Al", 0.5756, 0.6447, 0.8987], ["O", 0.3421, 0.1741, 0.9652], ["O", 0.3547, 0.5417, 0.8135], ["O", 0.4894, 0.0038, 0.966], ["Si", 0.4518, 0.5334, 0.788], ["Si", 0.2417, 0.8424, 0.7084], ["O", 0.828, 0.8554, 0.6913], ["Al", 0.4962, 0.0249, 0.7863], ["O", 0.0071, 0.5202, 0.641], ["O", 0.156, 0.5472, 0.9192], ["N", 0.6236, 0.1897, 0.6984], ["O", 0.1405, 0.4646, 0.6952], ["Al", 0.9464, 0.6217, 0.6667], ["O", 0.2984, 0.3142, 0.695], ["O", 0.2616, 0.1304, 0.8139], ["N", 0.9751, 0.0106, 0.6422], ["Al", 0.6691, 0.1853, 0.6609], ["O", 0.3625, 0.3441, 0.78], ["O", 0.3927, 0.9559, 0.821], ["Si", 0.1988, 0.9667, 0.7599]]}, "structure_after_r2scan": {"lattice_angstrom": [[9.228, 5.328, 0.0], [-9.228, 5.328, 0.0], [0.0, 0.0, 45.39]], "sites_fractional": [["Si", 0.9981, 0.4989, 0.6033], ["Si", 0.1685, 0.8336, 0.6018], ["Si", 0.996, 0.9995, 0.6042], ["Si", 0.161, 0.3294, 0.604], ["Si", 0.3295, 0.6612, 0.6051], ["Si", 0.33, 0.1624, 0.6028], ["Si", 0.496, 0.4914, 0.6041], ["Si", 0.6674, 0.8305, 0.6046], ["Si", 0.4983, 0.0006, 0.6026], ["Si", 0.6626, 0.3301, 0.6038], ["Si", 0.8333, 0.6665, 0.6046], ["Si", 0.8292, 0.1644, 0.6047], ["C", 0.1653, 0.6646, 0.5896], ["C", 0.3333, 0.9988, 0.5881], ["C", 0.1633, 0.1647, 0.5899], ["C", 0.3316, 0.4961, 0.5907], ["C", 0.4985, 0.8309, 0.5921], ["C", 0.4978, 0.3296, 0.5892], ["C", 0.6635, 0.6616, 0.5908], ["C", 0.83, 0.9984, 0.5895], ["C", 0.6651, 0.1655, 0.5899], ["C", 0.8313, 0.4989, 0.5908], ["C", 0.999, 0.8329, 0.5905], ["C", 0.9968, 0.3322, 0.5901], ["Si", 0.1665, 0.666, 0.5482], ["Si", 0.3336, 0.0002, 0.5475], ["Si", 0.1657, 0.1663, 0.5484], ["Si", 0.333, 0.4989, 0.5487], ["Si", 0.4999, 0.8328, 0.549], ["Si", 0.4996, 0.3327, 0.5481], ["Si", 0.666, 0.6654, 0.5488], ["Si", 0.8327, 0.9999, 0.5485], ["Si", 0.6666, 0.1664, 0.5483], ["Si", 0.8329, 0.5001, 0.5486], ["Si", 0.9994, 0.8334, 0.5485], ["Si", 0.9995, 0.333, 0.5485], ["C", 0.1667, 0.5, 0.5345], ["C", 0.3333, 0.8333, 0.5345], ["C", 0.1667, 1.0, 0.5345], ["C", 0.3333, 0.3333, 0.5345], ["C", 0.5, 0.6667, 0.5345], ["C", 0.5, 0.1667, 0.5345], ["C", 0.6667, 0.5, 0.5345], ["C", 0.8333, 0.8333, 0.5345], ["C", 0.6667, 1.0, 0.5345], ["C", 0.8333, 0.3333, 0.5345], ["C", 0.0, 0.6667, 0.5345], ["C", 0.0, 0.1667, 0.5345], ["Si", 0.1667, 0.5, 0.4928], ["Si", 0.3333, 0.8333, 0.4928], ["Si", 0.1667, 1.0, 0.4928], ["Si", 0.3333, 0.3333, 0.4928], ["Si", 0.5, 0.6667, 0.4928], ["Si", 0.5, 0.1667, 0.4928], ["Si", 0.6667, 0.5, 0.4928], ["Si", 0.8333, 0.8333, 0.4928], ["Si", 0.6667, 1.0, 0.4928], ["Si", 0.8333, 0.3333, 0.4928], ["Si", 0.0, 0.6667, 0.4928], ["Si", 0.0, 0.1667, 0.4928], ["C", 0.1667, 0.6667, 0.4789], ["C", 0.3333, 0.0, 0.4789], ["C", 0.1667, 0.1667, 0.4789], ["C", 0.3333, 0.5, 0.4789], ["C", 0.5, 0.8333, 0.4789], ["C", 0.5, 0.3333, 0.4789], ["C", 0.6667, 0.6667, 0.4789], ["C", 0.8333, 0.0, 0.4789], ["C", 0.6667, 0.1667, 0.4789], ["C", 0.8333, 0.5, 0.4789], ["C", 0.0, 0.8333, 0.4789], ["C", 0.0, 0.3333, 0.4789], ["Si", 0.1667, 0.6667, 0.4373], ["Si", 0.3333, 0.0, 0.4373], ["Si", 0.1667, 0.1667, 0.4373], ["Si", 0.3333, 0.5, 0.4373], ["Si", 0.5, 0.8333, 0.4373], ["Si", 0.5, 0.3333, 0.4373], ["Si", 0.6667, 0.6667, 0.4373], ["Si", 0.8333, 0.0, 0.4373], ["Si", 0.6667, 0.1667, 0.4373], ["Si", 0.8333, 0.5, 0.4373], ["Si", 0.0, 0.8333, 0.4373], ["Si", 0.0, 0.3333, 0.4373], ["C", 1.0, 0.5, 0.4236], ["C", 0.1667, 0.8333, 0.4236], ["C", 0.0, 0.0, 0.4236], ["C", 0.1667, 0.3333, 0.4236], ["C", 0.3333, 0.6667, 0.4236], ["C", 0.3333, 0.1667, 0.4236], ["C", 0.5, 0.5, 0.4236], ["C", 0.6667, 0.8333, 0.4236], ["C", 0.5, 1.0, 0.4236], ["C", 0.6667, 0.3333, 0.4236], ["C", 0.8333, 0.6667, 0.4236], ["C", 0.8333, 0.1667, 0.4236], ["Si", 1.0, 0.5, 0.3819], ["Si", 0.1667, 0.8333, 0.3819], ["Si", 0.0, 0.0, 0.3819], ["Si", 0.1667, 0.3333, 0.3819], ["Si", 0.3333, 0.6667, 0.3819], ["Si", 0.3333, 0.1667, 0.3819], ["Si", 0.5, 0.5, 0.3819], ["Si", 0.6667, 0.8333, 0.3819], ["Si", 0.5, 1.0, 0.3819], ["Si", 0.6667, 0.3333, 0.3819], ["Si", 0.8333, 0.6667, 0.3819], ["Si", 0.8333, 0.1667, 0.3819], ["C", 0.1667, 0.6667, 0.368], ["C", 0.3333, 0.0, 0.368], ["C", 0.1667, 0.1667, 0.368], ["C", 0.3333, 0.5, 0.368], ["C", 0.5, 0.8333, 0.368], ["C", 0.5, 0.3333, 0.368], ["C", 0.6667, 0.6667, 0.368], ["C", 0.8333, 0.0, 0.368], ["C", 0.6667, 0.1667, 0.368], ["C", 0.8333, 0.5, 0.368], ["C", 0.0, 0.8333, 0.368], ["C", 0.0, 0.3333, 0.368], ["H", 0.1667, 0.6667, 0.3444], ["H", 0.3333, 0.0, 0.3444], ["H", 0.1667, 0.1667, 0.3444], ["H", 0.3333, 0.5, 0.3444], ["H", 0.5, 0.8333, 0.3444], ["H", 0.5, 0.3333, 0.3444], ["H", 0.6667, 0.6667, 0.3444], ["H", 0.8333, 0.0, 0.3444], ["H", 0.6667, 0.1667, 0.3444], ["H", 0.8333, 0.5, 0.3444], ["H", 0.0, 0.8333, 0.3444], ["H", 0.0, 0.3333, 0.3444], ["Si", 0.9954, 0.4941, 0.9971], ["Si", 0.1644, 0.8348, 0.0009], ["Si", 0.9996, 0.0005, 0.0002], ["Si", 0.1773, 0.3429, 0.9967], ["Si", 0.336, 0.6692, 0.9998], ["Si", 0.3355, 0.1699, 0.0023], ["Si", 0.506, 0.5015, 0.0008], ["Si", 0.6667, 0.8356, 0.9994], ["Si", 0.5014, 0.0022, 0.003], ["Si", 0.6698, 0.3369, 0.0001], ["Si", 0.8405, 0.6725, 0.0004], ["Si", 0.8314, 0.1644, 0.9991], ["C", 0.1645, 0.6658, 0.0116], ["C", 0.3325, 0.0004, 0.0143], ["C", 0.1677, 0.1706, 0.0125], ["C", 0.3394, 0.5049, 0.0138], ["C", 0.5, 0.8346, 0.0145], ["C", 0.5016, 0.3341, 0.0149], ["C", 0.6702, 0.6696, 0.0132], ["C", 0.8345, 0.0004, 0.0139], ["C", 0.668, 0.1697, 0.0144], ["C", 0.8368, 0.5025, 0.0138], ["C", 0.003, 0.8369, 0.015], ["C", 0.0031, 0.3331, 0.0114], ["Si", 0.1653, 0.6658, 0.0547], ["Si", 0.3328, 0.9997, 0.0561], ["Si", 0.1662, 0.1681, 0.0549], ["Si", 0.3344, 0.5008, 0.0552], ["Si", 0.5001, 0.833, 0.0557], ["Si", 0.5004, 0.3336, 0.056], ["Si", 0.667, 0.6673, 0.0552], ["Si", 0.8336, 0.0, 0.0552], ["Si", 0.6674, 0.1677, 0.0557], ["Si", 0.8343, 0.5003, 0.0552], ["Si", 0.0001, 0.8334, 0.056], ["Si", 0.0008, 0.3331, 0.0542], ["C", 0.1667, 0.5, 0.0692], ["C", 0.3333, 0.8333, 0.0692], ["C", 0.1667, 1.0, 0.0692], ["C", 0.3333, 0.3333, 0.0692], ["C", 0.5, 0.6667, 0.0692], ["C", 0.5, 0.1667, 0.0692], ["C", 0.6667, 0.5, 0.0692], ["C", 0.8333, 0.8333, 0.0692], ["C", 0.6667, 1.0, 0.0692], ["C", 0.8333, 0.3333, 0.0692], ["C", 0.0, 0.6667, 0.0692], ["C", 0.0, 0.1667, 0.0692], ["Si", 0.1667, 0.5, 0.1109], ["Si", 0.3333, 0.8333, 0.1109], ["Si", 0.1667, 1.0, 0.1109], ["Si", 0.3333, 0.3333, 0.1109], ["Si", 0.5, 0.6667, 0.1109], ["Si", 0.5, 0.1667, 0.1109], ["Si", 0.6667, 0.5, 0.1109], ["Si", 0.8333, 0.8333, 0.1109], ["Si", 0.6667, 1.0, 0.1109], ["Si", 0.8333, 0.3333, 0.1109], ["Si", 0.0, 0.6667, 0.1109], ["Si", 0.0, 0.1667, 0.1109], ["C", 0.1667, 0.6667, 0.1248], ["C", 0.3333, 0.0, 0.1248], ["C", 0.1667, 0.1667, 0.1248], ["C", 0.3333, 0.5, 0.1248], ["C", 0.5, 0.8333, 0.1248], ["C", 0.5, 0.3333, 0.1248], ["C", 0.6667, 0.6667, 0.1248], ["C", 0.8333, 0.0, 0.1248], ["C", 0.6667, 0.1667, 0.1248], ["C", 0.8333, 0.5, 0.1248], ["C", 0.0, 0.8333, 0.1248], ["C", 0.0, 0.3333, 0.1248], ["Si", 0.1667, 0.6667, 0.1664], ["Si", 0.3333, 0.0, 0.1664], ["Si", 0.1667, 0.1667, 0.1664], ["Si", 0.3333, 0.5, 0.1664], ["Si", 0.5, 0.8333, 0.1664], ["Si", 0.5, 0.3333, 0.1664], ["Si", 0.6667, 0.6667, 0.1664], ["Si", 0.8333, 0.0, 0.1664], ["Si", 0.6667, 0.1667, 0.1664], ["Si", 0.8333, 0.5, 0.1664], ["Si", 0.0, 0.8333, 0.1664], ["Si", 0.0, 0.3333, 0.1664], ["C", 1.0, 0.5, 0.1802], ["C", 0.1667, 0.8333, 0.1802], ["C", 0.0, 0.0, 0.1802], ["C", 0.1667, 0.3333, 0.1802], ["C", 0.3333, 0.6667, 0.1802], ["C", 0.3333, 0.1667, 0.1802], ["C", 0.5, 0.5, 0.1802], ["C", 0.6667, 0.8333, 0.1802], ["C", 0.5, 1.0, 0.1802], ["C", 0.6667, 0.3333, 0.1802], ["C", 0.8333, 0.6667, 0.1802], ["C", 0.8333, 0.1667, 0.1802], ["Si", 1.0, 0.5, 0.2219], ["Si", 0.1667, 0.8333, 0.2219], ["Si", 0.0, 0.0, 0.2219], ["Si", 0.1667, 0.3333, 0.2219], ["Si", 0.3333, 0.6667, 0.2219], ["Si", 0.3333, 0.1667, 0.2219], ["Si", 0.5, 0.5, 0.2219], ["Si", 0.6667, 0.8333, 0.2219], ["Si", 0.5, 1.0, 0.2219], ["Si", 0.6667, 0.3333, 0.2219], ["Si", 0.8333, 0.6667, 0.2219], ["Si", 0.8333, 0.1667, 0.2219], ["C", 0.1667, 0.6667, 0.2358], ["C", 0.3333, 0.0, 0.2358], ["C", 0.1667, 0.1667, 0.2358], ["C", 0.3333, 0.5, 0.2358], ["C", 0.5, 0.8333, 0.2358], ["C", 0.5, 0.3333, 0.2358], ["C", 0.6667, 0.6667, 0.2358], ["C", 0.8333, 0.0, 0.2358], ["C", 0.6667, 0.1667, 0.2358], ["C", 0.8333, 0.5, 0.2358], ["C", 0.0, 0.8333, 0.2358], ["C", 0.0, 0.3333, 0.2358], ["H", 0.1667, 0.6667, 0.2594], ["H", 0.3333, 0.0, 0.2594], ["H", 0.1667, 0.1667, 0.2594], ["H", 0.3333, 0.5, 0.2594], ["H", 0.5, 0.8333, 0.2594], ["H", 0.5, 0.3333, 0.2594], ["H", 0.6667, 0.6667, 0.2594], ["H", 0.8333, 0.0, 0.2594], ["H", 0.6667, 0.1667, 0.2594], ["H", 0.8333, 0.5, 0.2594], ["H", 0.0, 0.8333, 0.2594], ["H", 0.0, 0.3333, 0.2594], ["Al", 0.1896, 0.9343, 0.8925], ["Al", 0.0059, 0.3031, 0.8175], ["O", 0.5571, 0.5849, 0.8598], ["O", 0.1336, 0.3152, 0.7472], ["O", 0.6957, 0.8075, 0.8965], ["N", 0.4045, 0.8296, 0.722], ["N", 0.6486, 0.3581, 0.7513], ["O", 0.6037, 0.5804, 0.6925], ["O", 0.6753, 0.5333, 0.9098], ["O", 0.8758, 0.509, 0.7844], ["Al", 0.6998, 0.515, 0.9483], ["Al", 0.3619, 0.3316, 0.9456], ["O", 0.6037, 0.9953, 0.9126], ["Si", 0.9855, 0.4437, 0.9253], ["O", 0.133, 0.7989, 0.7818], ["O", 0.1481, 0.8553, 0.7275], ["Si", 0.7396, 0.4355, 0.8915], ["O", 0.3336, 0.6678, 0.9638], ["O", 0.6607, 0.3264, 0.64], ["O", 0.3769, 0.7056, 0.8569], ["O", 0.6582, 0.1071, 0.7608], ["Al", 0.7439, 0.545, 0.7675], ["O", 0.8869, 0.0424, 0.8808], ["N", 0.388, 0.5642, 0.7581], ["O", 0.1419, 0.6503, 0.8269], ["O", 0.4925, 0.8323, 0.7777], ["O", 0.0134, 0.3072, 0.8563], ["Si", 0.0667, 0.5166, 0.7153], ["O", 0.907, 0.3987, 0.7236], ["O", 0.6854, 0.8208, 0.6404], ["O", 0.3175, 0.9607, 0.6858], ["Al", 0.5313, 0.0422, 0.7284], ["O", 0.1937, 0.8524, 0.6375], ["O", 0.7905, 0.6675, 0.7388], ["O", 0.0975, 0.4529, 0.7914], ["N", 0.0146, 0.8622, 0.9107], ["O", 0.6759, 0.3564, 0.9648], ["Al", 0.8793, 0.8587, 0.8833], ["O", 0.7862, 0.4827, 0.6849], ["N", 0.8363, 0.6765, 0.6439], ["Si", 0.2017, 0.4712, 0.7626], ["Si", 0.2676, 0.2469, 0.8851], ["O", 0.0794, 0.1999, 0.8047], ["O", 0.6228, 0.7806, 0.7314], ["O", 0.1558, 0.5826, 0.7457], ["O", 0.6634, 0.0836, 0.8616], ["Si", 0.9909, 0.2221, 0.8863], ["O", 0.4173, 0.5617, 0.9188], ["O", 0.4904, 0.0223, 0.6396], ["Al", 0.3276, 0.0429, 0.8408], ["O", 0.4883, 0.4591, 0.641], ["O", 0.4902, 0.163, 0.8584], ["N", 0.3242, 0.1502, 0.6405], ["Al", 0.5414, 0.1057, 0.8913], ["N", 0.1124, 0.655, 0.6899], ["O", 0.8219, 0.2628, 0.8129], ["Si", 0.1935, 0.1632, 0.7909], ["O", 0.524, 0.4841, 0.9641], ["Si", 0.8331, 0.8378, 0.6564], ["Al", 0.064, 0.6169, 0.7917], ["Al", 0.6627, 0.2233, 0.8374], ["O", 0.9978, 0.9785, 0.9643], ["O", 0.2209, 0.0868, 0.8712], ["Al", 0.6562, 0.5079, 0.6642], ["O", 0.7271, 0.4393, 0.8556], ["O", 0.3008, 0.3691, 0.8622], ["N", 0.2259, 0.3752, 0.9597], ["Al", 0.7473, 0.2901, 0.7782], ["Si", 0.2889, 0.773, 0.8404], ["N", 0.1479, 0.3182, 0.6428], ["Si", 0.9917, 0.8394, 0.947], ["Si", 0.7075, 0.7105, 0.7149], ["O", 0.3865, 0.2865, 0.9109], ["O", 0.6542, 0.278, 0.9053], ["O", 0.1378, 0.0482, 0.7636], ["N", 0.6278, 0.5541, 0.7977], ["N", 0.8276, 0.1668, 0.6427], ["Al", 0.3154, 0.3014, 0.6585], ["Al", 0.7001, 0.5939, 0.8369], ["O", 0.7998, 0.1418, 0.9643], ["Si", 0.4706, 0.7492, 0.7467], ["Al", 0.3802, 0.5438, 0.8488], ["Al", 0.4787, 0.2353, 0.7705], ["O", 0.3571, 0.0058, 0.9126], ["O", 0.2423, 0.8675, 0.8629], ["Al", 0.3447, 0.0122, 0.95], ["O", 0.9805, 0.4716, 0.9611], ["N", 0.8557, 0.6831, 0.9623], ["Al", 0.1645, 0.5118, 0.6598], ["O", 0.9885, 0.157, 0.6914], ["O", 0.1646, 0.8642, 0.963], ["Si", 0.9764, 0.1582, 0.6567], ["O", 0.9245, 0.2816, 0.912], ["O", 0.5726, 0.2058, 0.8025], ["N", 0.3887, 0.0426, 0.7586], ["O", 0.6528, 0.8457, 0.9641], ["Al", 0.6492, 0.9946, 0.9489], ["O", 0.9003, 0.5121, 0.9076], ["O", 0.8451, 0.7491, 0.853], ["O", 0.1254, 0.2244, 0.903], ["Si", 0.2832, 0.5357, 0.9397], ["Al", 0.6954, 0.9674, 0.8833], ["Si", 0.3268, 0.0018, 0.6525], ["Al", 0.7266, 0.3488, 0.7151], ["Al", 0.1453, 0.278, 0.7106], ["O", 0.3127, 0.6409, 0.6404], ["Al", 0.5733, 0.6198, 0.8975], ["O", 0.3441, 0.1684, 0.9651], ["O", 0.3552, 0.5091, 0.8125], ["O", 0.491, 0.9996, 0.9659], ["Si", 0.4545, 0.5027, 0.7871], ["Si", 0.2508, 0.8172, 0.7075], ["O", 0.828, 0.8339, 0.6915], ["Al", 0.4957, 0.9935, 0.7858], ["O", 0.0064, 0.51, 0.6404], ["O", 0.159, 0.5357, 0.919], ["N", 0.6226, 0.1707, 0.6981], ["O", 0.1476, 0.4429, 0.6961], ["Al", 0.9492, 0.6069, 0.6667], ["O", 0.2977, 0.2897, 0.6953], ["O", 0.26, 0.0972, 0.8134], ["N", 0.9735, 1.0, 0.6424], ["Al", 0.6685, 0.1755, 0.6604], ["O", 0.3632, 0.3117, 0.7794], ["O", 0.3921, 0.9257, 0.8209], ["Si", 0.1997, 0.9338, 0.7594]]}, "definitions": "The barrier for holes is the channel's valence edge less the insulator's, and that for electrons is the insulator's conduction edge less the channel's. By our own rule, the glass's valence edge passes over one filled level for every 20 anions, which in oxides usually puts it 0.2 to 0.7 eV under the highest, and with nitrogen can put it further. Its conduction edge passes over up to as many empty levels that are spread over fewer than ten atoms.", "run_times": ["r²SCAN and HSE06 on the channel's crystal (8 atoms): 8 s on 16 vCPUs (Intel Xeon).", "melt, quench and vibrations of the glass with PET-MAD, 6 runs (122 atoms): 1,473 to 1,569 s each on 4 vCPUs (Intel Xeon).", "r²SCAN relaxation of the glass in the DFT code, 6 runs (122 atoms): 117 to 403 s each on 16 vCPUs (AMD EPYC, Intel Xeon).", "levels of the glass in the DFT code, once with HSE06 and twice with dielectric-dependent PBE0, 6 runs (122 atoms): 204 to 504 s each on 16 vCPUs (Intel Xeon).", "melt and quench of the insulator on the channel with PET-MAD, 10 runs (294 atoms): 1,216 to 2,300 s each on 16 vCPUs (AMD EPYC, Intel Xeon).", "r²SCAN relaxation of the stack in the DFT code, 10 runs (390 atoms): 156 to 381 s each on 16 vCPUs (AMD EPYC, Intel Xeon)."]}